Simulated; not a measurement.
{"what": "the N 1s and Ti 2p XPS lines at a defect", "defect": "interstitial N", "place": "0.7 Å from the electrode's outer plane at interface 1", "stack": "monoclinic ZrO₂(010) between TiN(001) electrodes with 5.5 more O per nm²", "series": ["XPS lines: Interstitials at interface 1, in a stack of monoclinic ZrO₂(010) between TiN(001) electrodes with 5.5 more O per nm², by the element"], "model": "The clean cell has 300 atoms and an area of 108 Å², with sides of 10.7 and 10.8 Å. It repeats the electrode and the oxide with no vacuum, so it's a shorted capacitor with two interfaces, whose outer planes of metal are 22.0 Å apart. The electrode is 5 atomic planes of rock-salt TiN(001). It's strained by +3.3% and −2.3% in the plane, to fit the oxide, which has r²SCAN's lattice. The oxide has 6 O atoms beyond its formula for each interface. From interface 1 to 2, its planes of 8 cations have 14, 16, 16, 16, 16, 16, 16 and 14 O atoms before, between and after them. The learned potential PET-MAD annealed its faces from 2200 K, with springs that kept the electrode whole and the layers from mixing. r²SCAN took the lowest of 3 such stacks, tried 14 local disturbances on it (none of the last round lowered it by over 0.06 eV), and relaxed its atoms and period. It is one model, and a real interface has many structures.", "method": "XPS binding energies by ΔSCF in VASP 6.6.1, with plane waves to 420 eV and PAW potentials, in the meta-GGA r²SCAN, the meta-GGA LAK and the GGA PBEsol, each self-consistent. A binding energy is the total energy with one core electron taken from one atom, less the ground state's, with the atoms held. The valence electrons relax about the hole. The hole is spherical and has no spin, and the other core electrons are frozen, so there are no multiplets, spin–orbit splittings, satellites or widths. The structures were relaxed beforehand in our DFT code's r²SCAN. The runs have the one k-point (¼, ¼, 0), 0.2 eV of Gaussian smearing and no spin. The electron goes to the Fermi level, so the cell stays neutral. The hole's periodic images are removed by this study's own model of a Gaussian charge between grounded plates, with the oxide's calculated optical permittivity. The metal's electrons screen the hole, partly on its own atom, whose gain is counted in the bands within about 1 eV of the Fermi level. Holes are made only in the metal and within about 5.5 Å of it, since in so small a cell a further one and its images can pull the oxide's conduction band down to the Fermi level. The defect has the lowest form that a search found near its site, from starts that were built by rule or proposed by learned potentials. It's named as it was built, and its bonds show what it became. Only a few of the added and near atoms have a hole. Most near ones were picked for a bond to an added atom or for the largest change of their potential in our DFT code, so they aren't typical. The Fermi level sets its charge. Its own images are removed by that model too, with the static permittivity and a charge that is fitted to the far atoms' levels. The PAW files are N, O, Ti_sv and Zr_sv. Where mixing didn't settle, a run went on by direct minimisation, and any error from FEXCP is that first try's.", "known_errors": "Against measurements, this study's HSE06 values (r²SCAN's at metals) were off on average by 0.32 eV (28.4%) in 55 shifts of atoms at interfaces or defects (with the right sign in 50 of the 51 of 0.3 eV or more), 0.33 eV (12.1%) in 16 shifts between layers (with the right sign in 16 of the 16 of 0.3 eV or more) and 0.42 eV (42% of a typical shift of 1 eV) in 38 lines counted from another element's or from a metal's Fermi level. Our marks are 25% with nine right signs in ten for each of the first two groups, and 0.5 eV for the third. By those, the first misses. Without GeO₂'s values, whose miss led us to change Ge's PAW file, the first group was 0.29 eV (26.6%) off, and the first misses. 49 more measured values have no calculated one. A measured peak's assignment to a bonding is itself often inferred, and some were measured on another shell, as Ga's and Ge's 3d. As a test of the frozen core, HSE06's shifts between gas molecules were set against all-electron ΔSCF in PySCF: N 1s was, on average over 5 shifts, 0.07 eV (2%) off; Ti 2p was, in one shift, 0.29 eV (7%) too large. The oxide's binding energies include this model's interface dipole, and are probably too high: against 18 measurements, such stacks' barriers for electrons in our DFT code's HSE06 were 0.8 eV off on average (25%) with oxidised interfaces and 1.3 eV (42%) with stoichiometric ones, mostly too low. In r²SCAN, in two stacks on Ru, a 4 × 4 mesh of k-points lowered the metal's line by 0.12 to 0.13 eV, which can be most of a metal atom's shift, and six of the oxide's by up to 0.06 eV (6% of a shift of 1 eV). In four stacks, twice the area moved eight of the oxide's lines by −0.07 to +0.12 eV. It raised most those whose hole draws part of an electron into the oxide, as happens where the barrier is low. ", "notes": ["With the defect, 10 bonds beyond the defect's own atoms have formed or broken, so the changes include a rearrangement of the stack."], "conventions": "A shift is positive where the binding energy is higher, and counts from a layer's mean line in the clean stack: N 1s and Ti 2p from that of the electrode. A mean line is that of the layer's regular inner atoms, with their mean initial state and the mean screening of up to three of them. In the oxide they are those 3 to 5.5 Å from the metal, which screens them more than it would a thick film, and so unevenly that this zero is uncertain by a few tenths of an eV. A shift's initial-state part is that of the core's Kohn–Sham level in the ground state, and its final-state part is the rest, which comes from how the hole is screened. Each binding energy is calculated as a difference from the same line in a gas, and put on an absolute scale by the measured N 1s at 405.56 eV in NH₃ (as given in Huang, J. Chem. Theory Comput., 20, 7990, 2024) and Ti 2p₃/₂ at 465.4 eV in TiCl₄ (as given in Kahk, Faraday Discuss., 236, 364, 2022). A shift uses no measured value. Bader charges are our DFT code's, in r²SCAN, without the hole. Atoms keep their numbers in the clean stack. A depth counts from the plane that divides two layers, which an interface's own atoms can lie on either side of. Added atoms follow the last. A change is an atom's binding energy with the defect, less its own in the clean stack. Places in Å count from the defect's centre, with z across the layers.", "mean_lines_of_the_clean_stack": [{"line": "Ti 2p", "layer": "electrode", "inner_atoms": 12, "of_which_a_hole_counts_in_the_mean": 1, "shift_eV": "the zero", "Ti 2p₃/₂ binding energy from the Fermi level, eV": {"r²SCAN": 455.04, "LAK": 454.92, "PBEsol": 455.49}, "standard_deviation_of_their_initial_state_shifts_in_PBEsol_eV": 0.02}, {"line": "N 1s", "layer": "electrode", "inner_atoms": 12, "of_which_a_hole_counts_in_the_mean": 1, "shift_eV": "the zero", "N 1s binding energy from the Fermi level, eV": {"r²SCAN": 397.18, "LAK": 397.12, "PBEsol": 397.4}, "standard_deviation_of_their_initial_state_shifts_in_PBEsol_eV": 0.03}], "the_same_atoms_in_the_clean_stack": [{"atom": "N102", "place": "in the electrode's outer plane at interface 1", "bonds_angstrom": {"Ti87": 1.989, "Ti113": 2.07, "Ti118": 2.136, "Ti105": 2.211, "Ti114": 2.312}, "bader_charge": -1.61, "N 1s shift, eV": {"r²SCAN": -0.89, "LAK": -0.92, "PBEsol": -0.84}, "parts_of_PBEsol's_shift_eV": {"initial_state": -0.76, "final_state": -0.08}, "N 1s binding energy from the Fermi level, eV": {"r²SCAN": 396.29, "LAK": 396.19, "PBEsol": 396.56}}, {"atom": "Ti118", "place": "0.3 Å outside the electrode's outer plane at interface 1", "bonds_angstrom": {"O289": 1.922, "O291": 1.988, "N102": 2.136, "N116": 2.171, "N107": 2.283, "N106": 2.296, "N88": 2.475}, "bader_charge": 2.13, "Ti 2p shift, eV": {"r²SCAN": 1.4, "LAK": 1.44, "PBEsol": 1.24}, "parts_of_PBEsol's_shift_eV": {"initial_state": 1.23, "final_state": 0.01}, "Ti 2p₃/₂ binding energy from the Fermi level, eV": {"r²SCAN": 456.44, "LAK": 456.36, "PBEsol": 456.73}}], "with_the_defect": [{"place": "0.7 Å outside the electrode's outer plane at interface 1", "new_bonds_angstrom": {"N102–N301": 1.37, "Ti105–N301": 1.98, "Ti111–O292": 2.07, "Ti118–O125": 2.05, "Ti118–N301": 1.97, "O127–Zr131": 2.8, "Zr130–N301": 2.3, "Zr133–O289": 2.24}, "broken_bonds_angstrom": {"N88–Ti118": 3.23, "N102–Ti118": 3.02, "Ti105–O289": 3.24, "N116–Ti118": 3.17, "Zr131–O152": 3.3, "Zr133–O292": 2.86}, "atoms_with_a_hole": [{"atom": "N301", "which": "added", "place": "0.7 Å outside the electrode's outer plane at interface 1", "bonds_angstrom": {"N102": 1.372, "Ti118": 1.966, "Ti105": 1.978, "Zr130": 2.305}, "bader_charge": -0.97, "N 1s shift, eV": {"r²SCAN": 0.14, "LAK": 0.13, "PBEsol": 0.12}, "parts_of_PBEsol's_shift_eV": {"initial_state": -0.19, "final_state": 0.31}, "N 1s binding energy from the Fermi level, eV": {"r²SCAN": 397.32, "LAK": 397.24, "PBEsol": 397.51}}, {"atom": "N102", "which": "bonded to the added N", "place": "in the electrode's outer plane at interface 1", "bonds_angstrom": {"N301": 1.372, "Ti87": 2.057, "Ti113": 2.073, "Ti114": 2.075}, "bader_charge": -1.0, "N 1s shift, eV": {"r²SCAN": 0.19, "LAK": 0.16, "PBEsol": 0.16}, "parts_of_PBEsol's_shift_eV": {"initial_state": -0.01, "final_state": 0.17}, "N 1s binding energy from the Fermi level, eV": {"r²SCAN": 397.37, "LAK": 397.28, "PBEsol": 397.56}, "change_eV": {"r²SCAN": 1.07, "LAK": 1.09, "PBEsol": 1.01}, "parts_of_PBEsol's_change_eV": {"initial_state": 0.74, "final_state": 0.27}}, {"atom": "Ti118", "which": "bonded to the added N", "place": "0.9 Å outside the electrode's outer plane at interface 1", "bonds_angstrom": {"O289": 1.91, "N301": 1.966, "O291": 1.981, "N106": 2.024, "O125": 2.046, "N107": 2.205}, "bader_charge": 2.19, "Ti 2p shift, eV": {"r²SCAN": 1.25, "LAK": 1.32, "PBEsol": 1.02}, "parts_of_PBEsol's_shift_eV": {"initial_state": 0.65, "final_state": 0.37}, "Ti 2p₃/₂ binding energy from the Fermi level, eV": {"r²SCAN": 456.3, "LAK": 456.24, "PBEsol": 456.51}, "change_eV": {"r²SCAN": -0.15, "LAK": -0.13, "PBEsol": -0.23}, "parts_of_PBEsol's_change_eV": {"initial_state": -0.58, "final_state": 0.35}}], "near_atoms_angstrom": {"N301": [0.0, 0.0, 0.0], "N102": [0.54, -0.93, -0.85], "Ti118": [-1.88, 0.5, 0.27], "Ti105": [0.94, 1.66, -0.52], "Zr130": [0.71, -0.01, 2.19], "O289": [-1.11, 1.06, 1.92], "O124": [-0.22, -2.06, 1.44], "O126": [1.52, 1.74, 1.27], "N106": [-1.48, 2.16, -0.8], "Ti114": [0.2, -2.88, -0.22], "O293": [2.4, -1.11, 1.2], "Ti113": [2.59, -1.14, -0.7], "Ti87": [0.4, -0.63, -2.88], "N101": [2.83, 1.09, -0.89], "O291": [-2.79, -1.0, 1.21], "N116": [-1.93, -2.48, -0.82], "N75": [0.73, 1.52, -2.78]}, "PBEsol's initial-state changes of the near atoms' lines, with no hole, eV": {"N102 1s": 0.74, "Ti118 2p": -0.58, "Ti105 2p": -0.55, "Zr130 3d": 0.07, "O289 1s": -0.19, "O124 1s": -0.11, "O126 1s": 0.02, "N106 1s": -0.22, "Ti114 2p": -0.34, "O293 1s": -0.04, "Ti113 2p": -0.12, "Ti87 2p": -0.01, "N101 1s": -0.07, "O291 1s": 0.04, "N116 1s": -0.34, "N75 1s": 0.08}}], "agreement_of_the_functionals_on_the_changes": {"margin": 0.1, "all methods": {"on_each_atom's_sign": {"agree": 2, "disagree": 0}, "on_each_pair's_order": {"agree": 1, "disagree": 0}}, "LAK against r²SCAN": {"on_each_atom's_sign": {"agree": 2, "disagree": 0}, "on_each_pair's_order": {"agree": 1, "disagree": 0}, "mean_difference": 0.02, "mean_absolute_difference_as_percent_of_the_mean_size": 3.3, "mean_absolute_difference_in_changes_between_atoms_as_percent_of_their_mean_size": 0.0}, "PBEsol against r²SCAN": {"on_each_atom's_sign": {"agree": 2, "disagree": 0}, "on_each_pair's_order": {"agree": 1, "disagree": 0}, "mean_difference": -0.07, "mean_absolute_difference_as_percent_of_the_mean_size": 11.5, "mean_absolute_difference_in_changes_between_atoms_as_percent_of_their_mean_size": 1.6}}, "median minutes for one hole on 32 CPUs, with each functional starting from the last one's orbitals": {"PBEsol": 15.9, "r²SCAN": 11.5, "LAK": 10.4}, "run_times": ["single points of the ground state in VASP, in PBEsol, then r²SCAN, then LAK, 2 runs (300 to 301 atoms): 2,150 to 2,279 s each on 32 vCPUs (AMD EPYC).", "single points with a core hole in VASP, in PBEsol, then r²SCAN, then LAK, 7 runs (300 to 301 atoms): 1,344 to 3,048 s each on 32 vCPUs (AMD EPYC)."]}